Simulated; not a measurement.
{"formula": "Zn0.625Cu0.375O", "space_group": "P6_3mc", "property": "random alloy", "of": {"alloy": "Zn1-xCuxO", "x": 0.375}, "method": {"name": "r²SCAN on a special quasirandom cell of 64 atoms, at 0 K and without the entropy of mixing", "program": "The DFT code, and icet 4.0 for the arrangement", "known_error": "We have no test on such alloys, and in our tests on eight alloys of two metals, the mixing energy missed the measured or fitted one by 17 meV per atom on average, and by 48 in Cu–Au."}, "notes": ["The cell's spins were started in the ferromagnetic order that was found for CuO. No other start was tried, so a lower state may exist, and a real alloy's spins may be disordered. The mixing energy is taken from each end member's own lowest state, which for ZnO has no moments.", "In our tests on metals, r²SCAN made strong magnets' moments 14% too large on average, and gave moments to many that have no magnetic order, which can also shift a mixing energy.", "Without a U, r²SCAN's gap in a compound with moments on an open d shell can be several times too narrow, or missing.", "The distances are means over each shared site's 4 nearest atoms.", "The formation energy is relative to hcp Zn, fcc Cu and O₂ molecules.", "Our list of phases has no other structure of this formula, so none was compared."], "values": {"mixing_energy_meV_per_atom": 34.5, "interaction_parameter_eV_per_shared_site": 0.294, "formation_energy_eV_per_atom": -1.188, "net_spin_moment_μB_per_atom": 0.19, "mean_sizes_of_spin_moments_in_atomic_spheres_μB": {"Cu": 0.64, "O": 0.13}, "density_g_per_cm3": 5.79, "volume_Å3_per_atom": 11.58, "volume_above_vegards_law_percent": 0.0, "mean_nearest_neighbour_distances_Å": {"Zn–O": 1.97, "Cu–O": 1.96}}, "structure": {"cell": {"a": 3.193, "c": 5.249}, "sites": [[{"Zn": 0.625, "Cu": 0.375}, "2b", "1/3", "2/3", 0], ["O", "2b", "1/3", "2/3", 0.3731]], "relaxed_in": "r²SCAN", "starting_structure": "one between the relaxed ZnO and CuO, both begun in the structure of ZnO, which is a measured one from the Crystallography Open Database"}, "ground_state": {"method": "r²SCAN", "program": "dft", "energy_above_hull_meV_per_atom": 124}, "notes_on_the_results": {"notes": ["The cell has no gap in r²SCAN, so HSE06 wasn't run.", "Among measured and predicted phases the hull is of ZnO (P6_3mc) and CuO (C2/c), and lies 89 meV per atom below the end members in this structure, from which the mixing energy is taken.", "The mixing energy takes the end members on the cell's own k-points, and would be 34.5 meV per atom with them on their usual meshes. In our tests on small cells of metals, the k-points left errors of up to 4 meV per atom in the mixing energy.", "The structure is the supercell's average, in ZnO's symmetry, and the atoms lie up to 0.29 Å from its sites. A learned potential took the relaxation's first steps, and DFT finished it."]}, "run_times": {"this_property": ["r²SCAN single point, 20 runs: from 3 s (4 atoms, 600 k-points, light settings) to 20 s (4 atoms, 2,000 k-points, spin-polarised) on 4 vCPUs, summing to 2.4 min.", "r²SCAN single point, 5 runs (spin-polarised): from 11 s (16 atoms, 216 k-points, light settings) to 5.8 min (64 atoms, 5×5×5 k-mesh) on 16 vCPUs (AMD EPYC), summing to 6.9 min.", "r²SCAN relaxation, 4 runs (4 atoms): from 5 s (245 k-points, 4 steps) to 7 s (1,008 k-points, spin-polarised, 5 steps) on 4 vCPUs, summing to 23 s.", "r²SCAN relaxation, 5 runs (spin-polarised): from 11 s (8 atoms, 576 k-points, 5 steps) to 10 min (64 atoms, 4×4×4 k-mesh, 7 steps) on 16 vCPUs (AMD EPYC), summing to 11 min.", "r²SCAN single point with band energies, 3 runs (4 atoms): from 4 s (245 k-points, bands at 3 k-points) to 20 s (6,174 k-points, bands at 3 k-points, spin-polarised) on 4 vCPUs, summing to 30 s.", "r²SCAN single point with band energies, 4 runs (spin-polarised): from 13 s (4 atoms, 6,174 k-points, bands at 348 k-points) to 13 min (64 atoms, 5×5×5 k-mesh, bands at 115 k-points) on 16 vCPUs (AMD EPYC), summing to 31 min.", "The learned potential PET-MAD, first guess at the structure, which DFT may not use (4 atoms): 12 s on 4 vCPUs (AMD EPYC).", "The learned potential PET-OMat, relaxations of the shaken end members, with the choice of their supercell (64 atoms): 16 s on 4 vCPUs (Intel Xeon).", "icet and the learned potential PET-OMat, search for a special quasirandom structure, and its relaxation to start DFT from (64 atoms): 24 s on 4 vCPUs (Intel Xeon).", "r²SCAN relaxation, unconverged (64 atoms, 4×4×4 k-mesh, spin-polarised, 6 steps): 14 min on 16 vCPUs (AMD EPYC).", "Together these used 17 vCPU-hours.", "Its runs, timed or not, include those on its pure end members."]}}